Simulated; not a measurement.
{"material": "amorphous Si oxynitride with 16% N", "nominal_atomic_percent": {"N": 10.39, "O": 54.55, "Si": 35.06}, "how_its_cells_were_made": "The learned potential PET-MAD-S 1.6 cooled 6 melts of about 97 atoms (starting temperature 4200 to 4500 K) at 92 to 99 K/ps, with its pressure corrected to DFT's, to 45% of their starting temperature, and then to 300 K in a few ps. VASP, in r²SCAN+rVV10 without spin, then relaxed each glass's atoms and volume at 0 K. Springs kept the hot anions from pairing. So fast a quench leaves more disorder than a real glass has, and the composition may really crystallise or unmix.", "cell": "Number 1 of 6. One cell's values scatter about the glass's.", "atoms_in_the_cell": {"N": 10, "O": 53, "Si": 34}, "structure": {"method": "A learned potential's quench, last relaxed in r²SCAN+rVV10 by our DFT code.", "cubic_cell_side_angstrom": 11.053, "positions_angstrom": {"N": [[4.19, 9.95, 5.49], [5.79, 9.43, 2.97], [6.95, 5.22, 8.5], [3.38, 1.3, 6.65], [2.88, 9.99, 7.89], [1.09, 0.75, 3.45], [2.29, 3.67, 9.61], [6.27, 2.86, 3.65], [3.96, 7.51, 4.18], [3.65, 1.22, 9.67]], "O": [[10.13, 5.23, 2.07], [10.81, 7.39, 0.83], [4.54, 3.29, 5.38], [3.87, 1.11, 3.88], [3.11, 9.87, 3.05], [7.88, 5.95, 6.02], [6.62, 4.69, 1.63], [7.56, 10.78, 1.35], [9.78, 7.74, 5.8], [3.21, 7.56, 6.95], [7.03, 7.35, 1.67], [5.38, 5.59, 6.08], [5.53, 1.07, 1.98], [5.06, 10.42, 0.36], [5.57, 8.15, 6.34], [8.86, 1.18, 10.68], [10.33, 10.01, 4.29], [9.82, 0.59, 2.14], [7.02, 3.52, 6.34], [2.02, 3.07, 4.04], [8.06, 2.46, 1.7], [5.93, 6.26, 10.68], [5.01, 3.85, 10.3], [0.5, 9.66, 1.93], [2.59, 7.66, 9.54], [11.04, 2.48, 10.56], [9.01, 5.91, 10.53], [6.47, 6.99, 4.14], [2.17, 7.58, 2.02], [4.5, 3.18, 8.03], [1.31, 1.19, 8.2], [10.97, 7.63, 3.46], [2.57, 5.34, 3.14], [8.31, 4.38, 3.62], [1.64, 3.48, 1.35], [2.37, 3.87, 6.76], [4.78, 8.81, 8.68], [0.16, 3.56, 7.87], [9.85, 1.49, 8.26], [10.57, 3.11, 3.62], [4.23, 5.78, 8.68], [10.23, 5.31, 5.03], [2.94, 0.79, 1.34], [8.45, 8.51, 3.55], [0.22, 1.86, 5.83], [3.97, 3.25, 2.3], [2.78, 9.93, 10.61], [4.54, 6.37, 1.79], [0.36, 5.06, 10.81], [5.89, 1.13, 5.6], [1.56, 5.86, 8.09], [8.88, 3.6, 9.45], [9.57, 5.76, 7.83]], "Si": [[8.63, 5.17, 9.08], [9.89, 4.59, 3.58], [9.45, 6.18, 6.22], [2.51, 3.82, 2.68], [5.99, 10.6, 1.68], [4.3, 9.19, 3.94], [3.32, 6.73, 2.79], [5.52, 5.25, 9.51], [0.62, 8.04, 2.04], [1.58, 4.27, 8.13], [3.27, 9.11, 9.31], [5.29, 7.0, 5.26], [10.27, 5.89, 0.55], [0.67, 2.21, 4.31], [7.34, 3.62, 2.59], [6.96, 8.11, 3.1], [8.56, 1.0, 1.21], [2.8, 0.57, 8.12], [6.77, 5.09, 6.79], [0.12, 1.97, 7.45], [2.63, 0.33, 2.87], [3.88, 2.95, 9.53], [9.66, 2.21, 9.73], [9.87, 8.45, 4.34], [6.08, 2.74, 5.31], [3.66, 0.15, 11.04], [2.94, 6.7, 8.29], [4.36, 0.53, 5.53], [3.66, 2.97, 6.67], [1.1, 3.63, 10.88], [10.88, 10.74, 2.94], [4.92, 2.15, 2.95], [4.21, 8.92, 7.04], [6.03, 6.15, 1.22]]}}, "density": {"method": "The volume that VASP's r²SCAN+rVV10 gave after the learned potential's quench.", "known_error": "It was 4% from the measured density (root mean square) in 45 oxide glasses and dense films.", "g_per_cm3": 2.39}, "thermal_conductivity": {"method": "Calculated by the harmonic theory of Allen and Feldman, in r²SCAN+rVV10 without spin, by our plane-wave PAW DFT code. That relaxed the cell's atoms again at its volume, to 0.003 eV/Å, and found its force constants by perturbation theory, at 500 eV and Γ. They were interpolated to 4×4×4 wavevectors, with the long-ranged forces of the Born charges. A mode's diffusivity sums its couplings to the others by the heat flux, and we gave that sum's delta function a Gaussian's standard deviation of 1.7 meV, which is four spacings of the lower half of the modes. The modes have Bose–Einstein statistics, and the structure is frozen at every temperature. Anharmonicity, the long free paths of sound waves, any electrons' heat and a film's interfaces are left out.", "known_error": "It usually reads low, and it failed its check on films. For about 55 bulk oxide glasses at room temperature, it gave a median 0.8 of the measured value, and 0.65 to 1.1 for eight in ten. About a quarter of those were measured as diffusivities, which we multiplied by our own heat capacities. For 19 oxide and nitride films the median was 0.8 too, but that range was 0.5 to 1.6, and it predicted the changes between one laboratory's films no better than assuming none. In–Zn and In–Ga–Zn oxides read 0.45 to 0.75, and no oxide of Hf or Zr could be checked. Other temperatures are nearly unchecked, and the cold values can be much lower still, as Si₃N₄'s was at 100 K.", "at_300_k_w_per_m_k": 0.947, "along_x_y_and_z_at_300_k_w_per_m_k": [0.792, 1.04, 1.01], "by_temperature_w_per_m_k": {"100 K": 0.417, "150 K": 0.617, "200 K": 0.761, "250 K": 0.867, "300 K": 0.947, "400 K": 1.06, "500 K": 1.13, "600 K": 1.17}}, "dielectric_response": {"method": "Perturbation theory in r²SCAN+rVV10 by our DFT code, on a shifted 2×2×2 mesh, with the ions' part from the harmonic modes at Γ. One soft mode can dominate that part in a cell.", "known_error": "These weren't themselves checked against measurements. In 356 oxide cells both constants were a median 2% above those of a method in VASP, whose static constant erred by about 25% against measured oxides. That one was 1.6 to 1.8 times too high for five of nine films with much La or Zr, and only 0.4 to 0.6 of the four highest measured constants, those of Nb₂O₅, SrTa₂O₆, LaLuO₃ and a bismuth borate.", "electronic_dielectric_constant": 2.4, "static_dielectric_constant": 4.47, "mean_born_charges_e": {"N": -2.01, "O": -1.67, "Si": 3.19}}, "run_times": ["r²SCAN+rVV10 relaxation, perturbation theory with a field and Allen–Feldman sums in our DFT code (97 atoms): 360 s on 16 vCPUs (AMD EPYC)."]}